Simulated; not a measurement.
{"material": "I4₁md TaP(001) on Fm-3m LaBi(100)", "family": "joints between two conductors", "design": {"substrate": "LaBi", "film": "TaP", "fit": 1}, "method": "One abrupt interface between two stoichiometric slabs in vacuum, at 0 K, with the film strained to the substrate. Indices are on the axes of each space group's standard setting. Each crystal was relaxed beforehand in r²SCAN+rVV10 in VASP. The learned potential PET-MAD ranked its faces and endings, and with D3 chose the arrangement, and but for magnetic metals and some other magnets set the film's thinning and inner displacements and each slab's far face, which DFT holds as they are. On earlier builds of our DFT code (PAW, 480 eV, dipole correction), r²SCAN+rVV10 first relaxed up to 6 Å on each side of the interface, and the same atoms of each slab alone, for up to three pairs of endings. The reported pair is the one that then had the highest work of separation less the cost of its two cuts, which is the potential's less what the bare slabs gain in DFT. The (001) of TaP is cut with its metal outermost. Wherever its bare slab's outer plane isn't yet wholly of P, the method starts that slab again with its outer bilayer slid and turned over, so that each Ta lies over an atom of P in the next bilayer, and each P over one of Ta. The film is then joined to the substrate again. PET-MAD, with D3, tries 48 placings of the two relaxed slabs as rigid bodies, and r²SCAN+rVV10 relaxes the best. That cell ends 0.06 J/m² below the first, so it's reported, and its positions from the learned potential are that placing's. In the reported joined cell, TaP's outer plane is wholly of P. The other bare slab is the search's own, and may not be its lowest.", "check_against_measurements": {"summary": "The works were compared with published values for 30 pairs. The 6 pairs of solid elements, whose values rest on estimated surface energies, were 0.27 J/m² off (root mean square), but the 24 of a metal on a carbide, nitride or boride, mostly measured as liquid drops and then raised by 28% (the median by which the solid metals' calculated surface energies exceed their liquids' measured surface tensions), were 1.3 J/m² too high on average, and their differences hardly beat predicting none (1.15 against 1.26 J/m²). The work functions of 41 faces, nearly all of elements, were 0.31 eV off, and 0.11 eV too low on average. Works between other compounds, and the distance, are unchecked. About a fifth of the library was added after this comparison: most of its magnets, ordered alloys and semimetals, every crystal of over 24 atoms, and those with Pr, Nd or a noble gas.", "properties": {"work of separation": {"bar": "missed, with an error in a change of 1.18 J/m², against a bar of 0.45 and 1.44 for predicting no change", "least_change_taken_as_resolved": "1.45 J/m²"}, "contact potential": {"bar": "missed, with an error in a change of 0.41 eV, against a bar of 0.30 and 0.82 for predicting no change", "least_change_taken_as_resolved": "0.45 eV"}}}, "warnings": ["Nothing tests how far the two crystals would react in time, or whether this interface could be grown. Other faces, endings or oxygen contents can give very different values."], "caution": "Some of these results are doubtful; see the notes after them.", "substrate": {"formula": "LaBi", "space_group": "Fm-3m", "lattice_lengths_A": [6.63, 6.63, 6.63], "face": "(100)", "cells_in_the_ending": 1, "outer_planes_before_relaxing": "LaBi, LaBi at 3.3 Å", "on_the_relaxed_bare_face": "each element's outermost atom lies at a depth of 0.0 Å for Bi and 0.2 Å for La", "bare_work_function_eV": 3.82}, "film": {"formula": "TaP", "space_group": "I4_1md", "lattice_lengths_A": [3.318, 3.318, 11.35], "face": "(001)", "cells_in_the_ending": 1, "outer_planes_before_relaxing": "Ta, P at 0.9 Å, Ta at 2.8 Å", "on_the_relaxed_bare_face": "each element's outermost atom lies at a depth of 0.0 Å for P and 0.9 Å for Ta", "note": "The lattice lengths are the unstrained crystal's, and the bare levels the strained film's.", "bare_work_function_eV": 4.45}, "fit": "2 cells of TaP(001) on 1 of LaBi(100), with [110] along [011], in 22.0 Å² and 28 atoms; the film is strained by −0.1% and −0.1% in the plane and +0.3% along its normal", "values": {"work_of_separation_J_per_m2": 1.23, "shortest_distance_across_A": null, "contact_potential_eV": 0.63}, "standard_errors": {"contact_potential_eV": 0.09}, "definitions": {"work_of_separation_J_per_m2": "The energy to part the interface into two relaxed slabs, with the film still strained.", "shortest_distance_across_A": "The shortest distance between an atom of the substrate and one of the film.", "contact_potential_eV": "The film's work function less the substrate's, on the bare faces that join.", "standard_errors": "Rough allowances for a field in a slab, charge in r²SCAN's bands or a semimetal's gap on the k-mesh. They aren't statistical, and leave out the method's own error."}, "search": ["the learned potential PET-MAD, with D3's dispersion, relaxed 32 placings, and has a work of separation of 2.95 J/m² for the first joined cell, against its own bare slabs", "LaBi ends, before relaxing and in one cell of its face, in LaBi, LaBi at 3.3 Å", "TaP ends, before relaxing and in one cell of its face, in Ta, P at 0.9 Å, Ta at 2.8 Å"], "other_endings": [], "bonding": null, "structure": {"cell_A": [[4.688, 0.0, 0.0], [0.0, 4.688, 0.0], [0.0, 0.0, 38.4]], "symbols": "La Bi La Bi La Bi La Bi P Ta P Ta P Ta P Ta P Ta P Ta P Ta P Ta P Ta P Ta", "substrate_atoms": 8, "positions_from_the_learned_potential_A": [[2.34, 2.36, 7.14], [4.68, 0.02, 7.0], [4.69, 0.01, 10.29], [2.34, 2.35, 10.35], [2.35, 2.34, 13.65], [0.0, 0.0, 13.61], [0.0, 4.68, 16.85], [2.35, 2.34, 17.0], [1.19, 3.49, 31.4], [1.19, 1.15, 30.48], [2.36, 4.67, 28.54], [0.02, 4.67, 27.57], [1.19, 1.16, 25.7], [1.19, 3.5, 24.75], [0.01, 4.67, 22.88], [2.36, 4.67, 22.0], [0.01, 2.33, 19.27], [2.36, 2.33, 20.2], [3.53, 1.15, 31.4], [3.53, 3.49, 30.48], [0.02, 2.33, 28.54], [2.36, 2.33, 27.57], [3.53, 3.5, 25.7], [3.53, 1.16, 24.75], [2.36, 2.33, 22.88], [0.01, 2.33, 22.0], [2.36, 4.67, 19.27], [0.01, 4.67, 20.2]], "relaxed_positions_A": [[2.34, 2.36, 7.14], [4.68, 0.02, 7.0], [4.69, 0.01, 10.29], [2.34, 2.35, 10.35], [2.34, 2.35, 13.63], [0.0, 0.0, 13.62], [0.0, 4.69, 17.01], [2.35, 2.34, 16.84], [1.18, 3.5, 31.48], [1.19, 1.16, 30.56], [2.36, 4.68, 28.62], [0.02, 4.67, 27.65], [1.18, 1.16, 25.77], [1.18, 3.51, 24.83], [0.01, 4.68, 22.96], [2.35, 4.68, 22.08], [0.01, 2.34, 19.33], [2.35, 2.33, 20.2], [3.53, 1.16, 31.48], [3.53, 3.5, 30.56], [0.02, 2.33, 28.62], [2.36, 2.33, 27.65], [3.53, 3.51, 25.77], [3.53, 1.16, 24.83], [2.35, 2.33, 22.96], [0.01, 2.33, 22.08], [2.35, 4.68, 19.33], [0.01, 4.68, 20.3]], "largest_force_eV_per_A": 0.017}, "notes_on_the_results": {"warnings": ["LaBi has few states at its Fermi level, which its faces, strain or doping can therefore move, and it's calculated without spin–orbit coupling. On this k-mesh its slab shows a gap of 0.18 eV, within which that level is unsure, and the standard errors allow half of it.", "TaP has few states at its Fermi level, which its faces, strain or doping can therefore move, and it's calculated without spin–orbit coupling.", "The joined cell has rearranged, moving an atom of Ta in TaP by 2.0 Å, and another search could end elsewhere.", "Alone, the slab of TaP has rearranged, moving an atom of Ta by 2.0 Å, much as in the joined cell. Its bare levels are that slab's, and the work is measured against it.", "The new slab is one more start, and not a search of the face's reconstructions, and the second joined cell is one more placing. A lower joined cell would have a higher work, and could have another line-up and dipole. The comparison with measurements had each search's own bare slabs and joined cell, so it doesn't test a work that is found this way.", "The two joined cells are within 0.15 J/m² of each other, so either may form."], "why_null": "Values of shortest_distance_across_A and bonding that aren't known to be sound are left out."}, "run_times": ["structure search with the learned potential PET-MAD and D3 (28 atoms): 96 s on 16 vCPUs (AMD EPYC).", "r²SCAN+rVV10 relaxation of a slab in our DFT code, 3 runs (8 to 28 atoms): 27 to 84 s each on 16 vCPUs (AMD EPYC, Intel Xeon).", "r²SCAN+rVV10 single point of a slab in our DFT code, 3 runs (8 to 28 atoms): 19 to 104 s each on 16 vCPUs (AMD EPYC).", "r²SCAN+rVV10 single point of a slab in our DFT code, 5 runs (8 to 28 atoms): 14 to 116 s each on 8 vCPUs (AMD EPYC, Intel Xeon).", "r²SCAN+rVV10 relaxation of a slab in our DFT code, 2 runs (20 to 28 atoms): 35 to 88 s each on 8 vCPUs (AMD EPYC).", "search of a film's placings with the learned potential PET-MAD and D3 (28 atoms): 27 s on 16 vCPUs (AMD EPYC)."]}